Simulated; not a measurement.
{"formula": "AlS", "space_group": "Pnnm", "property": "relaxed structure and formation energy", "method": {"name": "r²SCAN", "program": "dft", "known_error": "On compounds other than oxides and halides in our tests, it missed measured formation enthalpies by 0.06 eV per atom and volumes by 1.6% on average. Its competing phases and elements may have used any of our builds. Put on one zero, their energies agreed within 0.13 meV per atom in nine of ten, but about one magnetic run in fifty ended in another state."}, "notes": ["A learned potential took the relaxation's first steps, and DFT finished it. No distortion of lower symmetry was looked for, except any that an order of spins or orbitals brings, so the crystal may be unstable against one.", "The hull is built from a list of measured and predicted phases of these elements, in the same method. Most of those were relaxed by a learned potential and then loosely by DFT, which in a few left the potential's cell as it was.", "The formation energy is relative to fcc Al and orthorhombic S₈.", "The gap in r²SCAN is typically 20 to 30% too narrow, by our tests."], "values": {"formation_energy_eV_per_atom": -0.974, "energy_above_hull_meV_per_atom": 63, "cohesive_energy_eV_per_atom": 4.25, "band_gap_eV": 2.12, "gap_is_direct": false, "least_direct_gap_eV": 2.19, "density_g_per_cm3": 2.11, "volume_Å3_per_atom": 23.18, "magnetic_order": "none", "dimensions_of_bonding": 3, "is_polar": false, "nearest_neighbours_Å": {"Al–S": 2.3}, "neighbours": {"Al": "3 S (2 at 2.30 and 1 at 2.32 Å) and 1 Al at 2.59 Å [AlS₃, with angles of 103 and 104°]", "S": "3 Al (2 at 2.30 and 1 at 2.32 Å)"}, "lowest_mixture_of_other_formulas": [{"formula": "Al2S3", "space_group": "I4_1/amd", "share_of_atoms": 0.833, "formation_energy_eV_per_atom": -1.244, "structure_is_from": "the Materials Project"}, {"formula": "Al", "share_of_atoms": 0.167}], "energy_above_that_mixture_meV_per_atom": 63}, "structure": {"cell": {"a": 5.538, "b": 9.232, "c": 3.627}, "sites": [["Al", "4g", 0.0867, 0.1302, 0], ["S", "4g", 0.1685, 0.6708, 0]], "relaxed_in": "r²SCAN", "before_relaxation": {"source": "a calculated one from the Alexandria database", "space_group": "Pnnm", "cell": {"a": 5.644, "b": 9.239, "c": 3.644}, "sites": [["Al", "4g", 0.0815, 0.1313, 0], ["S", "4g", 0.1755, 0.671, 0]]}}, "notes_on_the_results": {"notes": ["Through its 3 S, Al shares corners with 6 Al (Al–S–Al 104 to 119°).", "Another structure of this formula, one built by analogy with a form of GaS, in space group P6_3/mmc, lies 45 meV per atom below the crystal. That structure has a formation energy of −1.018 eV per atom and 22.7 Å³ per atom, and is listed with 8 atoms in its primitive cell. On its own mesh of k-points, that structure's gap is 1.9 eV in r²SCAN.", "No moments survive from a start with parallel spins.", "The band gap is indirect, from Γ to a point near k = (0.11, 0.33, 0.5). The least direct gap lies at Γ. Here k is in the reciprocal axes of the conventional cell."]}, "run_times": {"relaxation_and_ground_state": ["The learned potential PET-MAD, first guess at the structure, which DFT may not use (8 atoms): 11 s on 4 vCPUs (Intel Xeon).", "r²SCAN single point, 2 runs (8 atoms): 9 s (210 k-points) and 10 s (60 k-points, spin-polarised) on 4 vCPUs (Intel Xeon).", "r²SCAN relaxation (8 atoms, 60 k-points, 7 steps): 13 s on 4 vCPUs (Intel Xeon).", "r²SCAN single point with band energies, 2 runs (8 atoms, 48 k-points): 8 s (bands at 14 k-points) and 9 s (bands at 85 k-points) on 4 vCPUs (Intel Xeon).", "Together these used 4.0 vCPU-minutes."]}}